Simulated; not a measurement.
{"formula": "LaS2", "space_group": "P2_1/c", "property": "surface energy and band edges", "of": {"face": "(0 0 1)", "termination": "LaS, with S at 0.20 Å beneath it as cut"}, "method": {"name": "r²SCAN on a slab, with HSE06 for the band edges that are marked so", "program": "dft", "known_error": "In our tests on ten faces, ionisation energies were on average 0.4 eV off in HSE06 and 0.8 in r²SCAN, and up to 1.1 and 1.7 too low (MgO), and seven faces' affinities 0.3 and 0.4 eV off on average, and up to 0.9 and 1.2; the surface energy is untested."}, "notes": ["The cut breaks 17.6 La–S (2.90 to 3.18 Å) bonds per nm², for the two new faces together.", "The slab is bare and stoichiometric. A learned potential (PET-OMat) chose its cut and starting positions, from which r²SCAN relaxed it, with its middle held. A reconstruction may have been missed."], "structure": {"cell": {"a": 8.215, "b": 4.15, "c": 8.227, "beta": 90.09}, "sites": [["La", "4e", 0.2232, 0.2081, 0.3695], ["S", "4e", 0.1347, 0.7351, 0.1261], ["S", "4e", 0.4973, 0.65, 0.3954]], "relaxed_in": "r²SCAN", "starting_structure": "a calculated one from the Materials Project", "slab": {"atoms": 36, "thickness_A": 24.7, "surface_cell": {"a": 4.15, "b": 8.22, "gamma": 90.0}}}, "values": {"surface_energy_J_per_m2": 0.89, "ionisation_energy_eV": 4.38, "electron_affinity_eV": 3.44, "ionisation_energy_hse06_eV": 4.69, "electron_affinity_hse06_eV": 3.36, "gap_at_face_eV": 0.94, "tensile_surface_stress_averaged_over_directions_N_per_m": -0.3, "outer_atoms_move_out_from_slab_middle_A": {"S": -0.1, "La": -0.33}}, "ground_state": {"method": "r²SCAN", "program": "dft", "energy_above_hull_meV_per_atom": 0, "magnetic_order": "none"}, "notes_on_the_results": {"notes": ["The remaining notes are on the crystal's structure and ground state.", "At its size, the gap in r²SCAN is typically 20 to 40% too narrow, by our tests, and can be under half the real one."]}, "run_times": {"this_property": ["The learned potential PET-OMat, first guess at the structure, which DFT may not use (12 atoms): 16 s on 4 vCPUs (AMD EPYC).", "The learned potential PET-OMat, screening and relaxations of candidate slabs, 3 runs (at most 128 atoms): from 28 s (1 face) to 6.5 min (15 faces) on 16 vCPUs, summing to 7.5 min.", "r²SCAN relaxation in a fixed cell, 6 runs (cell with vacuum): from 16 s (36 atoms, 18 k-points, 2 steps) to 96 s (36 atoms, 18 k-points, 5 steps) on 16 vCPUs (AMD EPYC), summing to 4.2 min.", "r²SCAN single point, 6 runs (cell with vacuum): from 21 s to 42 s (both of those: 36 atoms, 28 k-points) on 16 vCPUs (AMD EPYC), summing to 2.5 min.", "r²SCAN single point, 6 runs: from 19 s (12 atoms, 140 k-points) to 36 s (24 atoms, 8 k-points, cell with vacuum) on 4 vCPUs (AMD EPYC), summing to 2.4 min.", "r²SCAN single point with band energies, 3 runs (36 atoms, cell with vacuum): from 57 s to 80 s (both of those: 28 k-points, bands at 26 k-points) on 16 vCPUs (AMD EPYC), summing to 3.3 min.", "r²SCAN single point with band energies, 2 runs (12 atoms, 72 k-points, bands at 1 k-point): 15 s each on 4 vCPUs (AMD EPYC).", "HSE06 single point (12 atoms, 72 k-points): 23 s on 16 vCPUs (AMD EPYC).", "HSE06 single point, 3 runs (24 atoms, 8 k-points, cell with vacuum): 7.6 to 18 min each on 16 vCPUs (AMD EPYC), summing to 40 min.", "Together these used 16 vCPU-hours.", "These runs were for 3 cuts of its faces together."]}}